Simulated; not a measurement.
{"subject": "A step of wet etching: the Si–C bond of Si(OSiH₃)(OH)₂–CH₃, attacked in water by OH⁻, with 3 further water molecules", "context": "The cluster is a free molecule that stands for one site of a low-k organosilicate, with no lattice to hold it. The etchant is met in TMAH, KOH and ammonia baths. Clusters and etchants are crossed systematically, so this needn't be a workable etch, and one step's rate isn't a film's etch rate.", "cluster_smiles": "O[Si:1](O)(O[SiH3])[CH3:2]", "etchant_smiles": "[OH-:3]", "numbered_atoms": "1 is the centre, 2 leaves it, and 3 or an atom like it attacks. Protons on N, O, S and halogens are free to move, so the names are of the starting forms.", "total_charge": -1, "method": {"search": "A learned potential (OrbMol-v2), with a correction for the solvent that we fitted to DFT, searched at random for the complexes, intermediates and saddles, with protons passing directly or by way of the other molecules. It kept only paths on which the named etchant breaks the named bond, though a water may bind the centre too, and which leave the cluster's other bonds whole. So an attack by another of the molecules, on another bond or on a capping group may be faster. Most of that search ran on a quicker network that we taught to copy the potential, which then refined the lowest. All structures are closed shells, so no path by way of radicals, or of the solid's own electrons and holes, was searched.", "structures_and_vibrations": "B3LYP-D4 in PySCF, in a C-PCM continuum of water with SMD's radii (but at least 2 Å for metals), then converged the lowest candidates, followed each saddle downhill to both its ends by relaxations in short steps, and gave the vibrations, by differences of its forces. Its basis is def2-SVP on H to F, and def2-TZVP on heavier atoms without the main groups' f functions, with diffuse functions on N, chalcogens and halogens. Every structure, vibration and energy here is from DFT or beyond. ", "energies": "Final energies are single points by PySCF, in the def2-TZVPD basis with density fitting, in SMD's continuum of water at 25 °C, with SMD18's radii for Br and I and at least 2 Å for each metal. Elements past Kr have def2's scalar-relativistic core potentials, and there is no other relativity, no spin–orbit coupling and no counterpoise correction. The second continuum is C-PCM, with 1.2 times the van der Waals radii (1.32 Å for H, and at least 2.4 Å for metals) and no surface tensions. The values in a vacuum are on the same structures. There most ions with two or more negative charges don't bind their last electrons, which only the basis holds in. CCSD(T) is a composite estimate of its basis limit in a vacuum, with ωB97M-V's solvation energy added: Hartree–Fock in quadruple zeta, MP2's correlation extrapolated from triple and quadruple zeta (both by PySCF), and Psi4's DLPNO-CCSD(T) less its local MP2 in triple zeta, with its normal cut-offs, but for a tight one on pairs and looser ones on triples. The bases are jun-cc-pV(n+d)Z for H, B to F and Al to Cl, cc-pwCVnZ for the d block, and aug-cc-pwCVnZ less its highest diffuse shell for the heavier p block, with core potentials from Cu on. The d block's outer cores and the heavier p block's d shells are correlated, and other cores are frozen. On 14 small reactions of ours, the local approximation was 0.014 eV (0.6% of their mean size) from canonical CCSD(T) on average, and at most 0.04 eV (3%), and bound every complex a little too weakly.", "charges_and_bond_orders": "Charges, Wiberg's bond orders (both in intrinsic atomic orbitals) and frontier levels are ωB97M-V's in SMD. Atoms are numbered by their lines in that point's own structure, and angles are in degrees.", "free_energies": "A free energy adds to each method's energy the zero-point and thermal terms of a rigid rotor and harmonic oscillator, with Grimme's free-rotor entropy for soft modes, at 1 mol/L. Each state is the lowest arrangement that was found for it, with no symmetry number or entropy of conformers, so values are for one bond. Changes of conformer and of hydrogen bonds, the moves of protons away from an intermediate's centre or within the reactants' and products' complexes, and a metal's uptake of water are all taken to be fast.", "barriers_and_rates": "The barrier is the largest rise in free energy along the path, from the separate reactants, their complex, or any intermediate that is reached before that rise's top. B3LYP-D4, with estimated thermal terms, judges which minima off the path are so reached. But where such a minimum seemed deep enough to raise the barrier, and its way in lay within about 30 kJ/mol of that top, ωB97M-V at 25 °C settles it for all methods. Every method's barrier is along the path that is lowest by ωB97M-V, which needn't be its own lowest. Rates are Eyring's, with no tunnelling or recrossing. The continuum is that of pure water at 25 °C at every temperature, which is a rough stand-in for a hot or concentrated bath, and its own entropy is counted in the energy. Bringing molecules together costs a gas's entropy here, so a barrier from the separate reactants probably grows too fast with temperature, by roughly 15 kJ/mol in 100 K, and these rates give no reliable activation energy."}, "known_errors": "These calculations missed their check against measurements, in every method. On 31 measured rates of molecules in water, ωB97M-V's barriers are 13 kJ/mol (17%) off on average, which is over a hundredfold in rate. It orders 49 of 53 clearly different pairs of molecules' rates rightly, but its differences are about as far off as the measured ones are large. Against 19 etch rates of Si, Ge and their compounds, each taken as one site's barrier, it's 27 kJ/mol (30%) off, and orders only 16 of 21 clear pairs rightly, so it doesn't predict selectivities. Its 22 activation energies are 30 kJ/mol (51%) too low on average. No molecule tested an oxidation, fluoride's attack on Si, or any bond of Si or Ge but Si–O, and nothing tested HfO₂, ZrO₂, a low-k film or any III–V compound but AlN. Water's own path also runs in such a bath, so a barrier above water's doesn't mean that this etchant slows the step. In our own tests, three new searches in place of the one, with an earlier and less thorough way of following them up, moved 102 barriers by 4 kJ/mol (6%) on average, 13 of them by over 10, and by at most 26. Converging and vibrating the structures again in a triple-zeta basis on every atom moved 21 smaller cases' barriers by 1.2 kJ/mol (1.4%) on average, and by at most 4. The forces leave out the grid's response. Adding it, on a finer grid, moved 34 structures' free energies by 0.3 kJ/mol on average (0.4% of a typical barrier), and by at most 3.", "separate_reactants": {"about": "The zero of every level is the cluster alone at 1 mol/L, and the etchant together with its waters at 1 mol/L, each in the continuum.", "cluster": {"centre": "Si2", "centre's_charge": 1.86, "centre's_neighbours": [{"atoms": "Si2–C1", "group": "CH₃, which leaves", "length_ang": 1.839, "bond_order": 0.8, "charge": -0.94}, {"atoms": "Si2–O3", "group": "OH", "length_ang": 1.648, "bond_order": 0.75, "charge": -0.91, "hydrogen_bonds_accepted": 0, "angle_from_the_leaving_atom": 107}, {"atoms": "Si2–O4", "group": "OH", "length_ang": 1.653, "bond_order": 0.74, "charge": -0.92, "hydrogen_bonds_accepted": 0, "angle_from_the_leaving_atom": 114}, {"atoms": "Si2–O5", "group": "O(Si)", "length_ang": 1.635, "bond_order": 0.72, "charge": -1.02, "hydrogen_bonds_accepted": 0, "angle_from_the_leaving_atom": 112}], "highest_filled_eV": -10.98, "lowest_empty_eV": 0.73}, "etchant_with_its_waters": {"molecules": "OH⁻ + 3 H₂O", "highest_filled_eV": -9.85}}, "mechanism": "associative: the centre takes a new group, and the bond breaks afterwards", "lowest_path_found": [{"point": "the reactants' complex", "molecules": "Si₂CH₇O₃⁻ + 4 H₂O", "free_energy_at_25_C_kJ_per_mol": {"ωB97M-V": -6.4, "PBE0-D3(BJ)": -8.6, "r²SCAN-D4": -12.7, "CCSD(T)": -5.3, "ωB97M-V in C-PCM": -8.4}, "energy_without_thermal_terms_by_ωB97M-V_kJ_per_mol": -81.1, "centre": "Si2", "centre's_charge": 1.78, "centre's_neighbours": [{"atoms": "Si2–C6", "group": "CH₃, which leaves", "length_ang": 1.858, "bond_order": 0.77, "charge": -0.94}, {"atoms": "Si2–O1", "group": "O", "length_ang": 1.596, "bond_order": 0.96, "charge": -1.08, "hydrogen_bonds_accepted": 2, "angle_from_the_leaving_atom": 115}, {"atoms": "Si2–O3", "group": "OH", "length_ang": 1.667, "bond_order": 0.71, "charge": -0.95, "hydrogen_bonds_accepted": 0, "angle_from_the_leaving_atom": 106}, {"atoms": "Si2–O4", "group": "O(Si)", "length_ang": 1.678, "bond_order": 0.64, "charge": -1.03, "hydrogen_bonds_accepted": 0, "angle_from_the_leaving_atom": 107}]}, {"point": "saddle 1", "what": "Between the two ends of its descents, Si2–O7 forms and H23 moves from O7 to O9.", "unstable_mode_per_cm": "158i", "that_mode_mostly_changes": ["Si2–O7"], "free_energy_at_25_C_kJ_per_mol": {"ωB97M-V": 52.7, "PBE0-D3(BJ)": 57.4, "r²SCAN-D4": 48.2, "CCSD(T)": 56.6, "ωB97M-V in C-PCM": 44.4}, "energy_without_thermal_terms_by_ωB97M-V_kJ_per_mol": -22.0, "centre": "Si2", "centre's_charge": 1.79, "centre's_neighbours": [{"atoms": "Si2–C6", "group": "CH₃, which leaves", "length_ang": 1.865, "bond_order": 0.78, "charge": -0.93}, {"atoms": "Si2–O1", "group": "OH", "length_ang": 1.662, "bond_order": 0.74, "charge": -0.92, "hydrogen_bonds_accepted": 0, "angle_from_the_leaving_atom": 120}, {"atoms": "Si2–O3", "group": "OH", "length_ang": 1.665, "bond_order": 0.73, "charge": -0.92, "hydrogen_bonds_accepted": 0, "angle_from_the_leaving_atom": 119}, {"atoms": "Si2–O4", "group": "O(Si)", "length_ang": 1.7, "bond_order": 0.61, "charge": -1.04, "hydrogen_bonds_accepted": 0, "angle_from_the_leaving_atom": 100}, {"atoms": "Si2–O7", "group": "OH", "length_ang": 2.383, "bond_order": 0.21, "charge": -0.91, "hydrogen_bonds_accepted": 2, "angle_from_the_leaving_atom": 82}], "other_changing_bonds": [{"atoms": "O7–H23", "length_ang": 1.483, "bond_order": 0.23}, {"atoms": "O9–H23", "length_ang": 1.043, "bond_order": 0.63}]}, {"point": "intermediate 1", "what": "an adduct", "molecules": "Si₂CH₉O₄⁻ + 3 H₂O", "free_energy_at_25_C_kJ_per_mol": {"ωB97M-V": 26.4, "PBE0-D3(BJ)": 33.7, "r²SCAN-D4": 26.8, "CCSD(T)": 27.5, "ωB97M-V in C-PCM": 22.2}, "energy_without_thermal_terms_by_ωB97M-V_kJ_per_mol": -58.0, "centre": "Si2", "centre's_charge": 1.76, "centre's_neighbours": [{"atoms": "Si2–C6", "group": "CH₃, which leaves", "length_ang": 1.884, "bond_order": 0.76, "charge": -0.92}, {"atoms": "Si2–O1", "group": "OH", "length_ang": 1.712, "bond_order": 0.65, "charge": -0.88, "hydrogen_bonds_accepted": 1, "angle_from_the_leaving_atom": 121}, {"atoms": "Si2–O3", "group": "OH", "length_ang": 1.712, "bond_order": 0.66, "charge": -0.89, "hydrogen_bonds_accepted": 1, "angle_from_the_leaving_atom": 118}, {"atoms": "Si2–O4", "group": "O(Si)", "length_ang": 1.796, "bond_order": 0.52, "charge": -1.05, "hydrogen_bonds_accepted": 0, "angle_from_the_leaving_atom": 93}, {"atoms": "Si2–O10", "group": "OH", "length_ang": 1.806, "bond_order": 0.52, "charge": -0.91, "hydrogen_bonds_accepted": 1, "angle_from_the_leaving_atom": 95}]}, {"point": "saddle 2", "what": "Between the two ends of its descents, Si2–C6 breaks and H11 moves from O1 to C6.", "unstable_mode_per_cm": "271i", "that_mode_mostly_changes": ["C6–H11", "Si2–C6"], "free_energy_at_25_C_kJ_per_mol": {"ωB97M-V": 119.1, "PBE0-D3(BJ)": 126.6, "r²SCAN-D4": 119.0, "CCSD(T)": 123.6, "ωB97M-V in C-PCM": 118.9}, "energy_without_thermal_terms_by_ωB97M-V_kJ_per_mol": 48.6, "centre": "Si2", "centre's_charge": 1.88, "centre's_neighbours": [{"atoms": "Si2–C6", "group": "CH₃, which leaves", "length_ang": 2.778, "bond_order": 0.19, "charge": -1.1}, {"atoms": "Si2–O1", "group": "OH", "length_ang": 1.662, "bond_order": 0.7, "charge": -0.9, "hydrogen_bonds_accepted": 1, "angle_from_the_leaving_atom": 76}, {"atoms": "Si2–O3", "group": "OH", "length_ang": 1.648, "bond_order": 0.74, "charge": -0.9, "hydrogen_bonds_accepted": 0, "angle_from_the_leaving_atom": 80}, {"atoms": "Si2–O4", "group": "O(Si)", "length_ang": 1.649, "bond_order": 0.68, "charge": -1.02, "hydrogen_bonds_accepted": 0, "angle_from_the_leaving_atom": 177}, {"atoms": "Si2–O7", "group": "OH", "length_ang": 1.662, "bond_order": 0.7, "charge": -0.89, "hydrogen_bonds_accepted": 1, "angle_from_the_leaving_atom": 81}], "other_changing_bonds": [{"atoms": "C6–H11", "length_ang": 2.087, "bond_order": 0.08}], "other_imaginary_modes_counted_as_real_per_cm": ["15i"]}, {"point": "the products' complex", "molecules": "Si₂H₅O₄⁻ + CH₄ + 3 H₂O", "free_energy_at_25_C_kJ_per_mol": {"ωB97M-V": -101.4, "PBE0-D3(BJ)": -94.8, "r²SCAN-D4": -106.1, "CCSD(T)": -102.3, "ωB97M-V in C-PCM": -101.3}, "energy_without_thermal_terms_by_ωB97M-V_kJ_per_mol": -162.6, "centre": "Si2", "centre's_charge": 1.88, "centre's_neighbours": [{"atoms": "Si2–C6", "group": "CH₄, which leaves", "length_ang": 4.021, "bond_order": 0, "charge": -0.67}, {"atoms": "Si2–O1", "group": "OH", "length_ang": 1.652, "bond_order": 0.72, "charge": -0.95, "hydrogen_bonds_accepted": 0}, {"atoms": "Si2–O3", "group": "OH", "length_ang": 1.666, "bond_order": 0.69, "charge": -0.93, "hydrogen_bonds_accepted": 0}, {"atoms": "Si2–O4", "group": "O(Si)", "length_ang": 1.654, "bond_order": 0.66, "charge": -1.03, "hydrogen_bonds_accepted": 0}, {"atoms": "Si2–O7", "group": "O", "length_ang": 1.582, "bond_order": 0.97, "charge": -1.09, "hydrogen_bonds_accepted": 2}], "imaginary_modes_counted_as_real_per_cm": ["44i"]}], "barrier": {"at_25_C_kJ_per_mol": {"ωB97M-V": 125.5, "PBE0-D3(BJ)": 135.3, "r²SCAN-D4": 131.7, "LC-ωPBE-D3(BJ)": 138.5, "CCSD(T)": 128.9, "ωB97M-V in C-PCM": 127.4}, "range_over_the_methods_kJ_per_mol": 13.0, "that_range_as_percent_of_ωB97M-V's_barrier": 10, "by_ωB97M-V_it_runs": "from the reactants' complex to saddle 2", "its_parts_by_ωB97M-V_kJ_per_mol": {"energy_in_a_vacuum": 115.2, "the_continuum": 14.5, "zero_point_energy": -4.4, "thermal_enthalpy": -0.1, "minus_T_times_entropy": 0.3}, "the_same_rise_by_the_structures'_B3LYP-D4_kJ_per_mol": 164.8}, "rates": [{"celsius": 25, "barrier_by_ωB97M-V_kJ_per_mol": 125.5, "log10_of_the_rate_per_second_with_1_mol_per_L_of_etchant": {"ωB97M-V": -9.2, "PBE0-D3(BJ)": -10.9, "r²SCAN-D4": -10.3, "LC-ωPBE-D3(BJ)": -11.5, "CCSD(T)": -9.8, "ωB97M-V in C-PCM": -9.5}, "log10_of_the_dilute_rate_constant_from_the_separate_reactants_by_ωB97M-V_L_per_mol_s": -8.1}, {"celsius": 80, "barrier_by_ωB97M-V_kJ_per_mol": 129.8, "log10_of_the_rate_per_second_with_1_mol_per_L_of_etchant": {"ωB97M-V": -6.3, "PBE0-D3(BJ)": -7.5, "r²SCAN-D4": -6.6, "LC-ωPBE-D3(BJ)": -9.1, "CCSD(T)": -7.0, "ωB97M-V in C-PCM": -6.3}}], "net_reaction": {"about": "That bond's reaction with the neutral reagent, between separate molecules in the continuum with no explicit water, each at 1 mol/L but for water, which is pure. Against eight measured equilibria, ωB97M-V's net reactions are 28 kJ/mol (109%) too favourable for the four in which HF replaces a borate's OH, and 6 (47%) off on average for the rest.", "smiles": "C[Si](O)(O)O[SiH3] + O >> C + O[Si](O)(O)O[SiH3]", "free_energy_at_25_C_kJ_per_mol": {"ωB97M-V": -99.1, "PBE0-D3(BJ)": -93.6, "r²SCAN-D4": -103.5, "CCSD(T)": -100.4, "ωB97M-V in C-PCM": -107.3}, "energy_without_thermal_terms_by_ωB97M-V_kJ_per_mol": -87.7}, "starts_in_the_search": 7961, "doubts": ["Some of these results are doubtful; see the notes after them."], "series": ["Si–CH₃, with OH or OSiH₃ on the centre, in which what changes is the number of OSiH₃ groups on the centre", "Si(OSiH₃)(OH)₂–CH₃ with each etchant"], "structures_ang": {"the separate cluster": ["C -0.397 -0.706 -1.971", "Si 0.187 -0.639 -0.228", "O 1.637 -1.423 -0.179", "O -0.876 -1.294 0.856", "O 0.368 0.902 0.288", "Si 0.000 2.008 1.450", "H -0.552 -1.749 -2.290", "H -1.351 -0.166 -2.078", "H 0.341 -0.245 -2.646", "H 2.095 -1.509 0.671", "H -1.137 -2.221 0.750", "H 0.542 1.575 2.761", "H 0.614 3.298 1.059", "H -1.471 2.168 1.558"], "the reactants' complex": ["O 1.467 0.458 0.477", "Si 0.477 -0.645 1.070", "O -1.014 -0.030 1.490", "O 0.185 -1.808 -0.104", "Si -1.053 -2.647 -0.767", "C 1.099 -1.546 2.571", "O 1.487 0.602 -2.123", "O -1.724 2.141 -0.062", "O -1.155 1.070 -2.561", "O 0.834 2.985 0.590", "H 1.514 0.548 -1.108", "H -1.341 0.724 0.940", "H -1.892 -3.290 0.278", "H -0.488 -3.700 -1.646", "H -1.923 -1.763 -1.586", "H 0.359 -2.281 2.928", "H 2.031 -2.089 2.343", "H 1.308 -0.845 3.395", "H 2.015 1.380 -2.354", "H -0.869 2.581 0.161", "H -1.580 1.784 -0.971", "H -0.186 0.879 -2.444", "H -1.574 0.198 -2.622", "H 1.109 2.009 0.601", "H 0.916 3.286 1.506"], "saddle 1": ["O -0.443 0.947 1.058", "Si -0.571 0.949 -0.599", "O 0.803 0.504 -1.427", "O -0.392 2.627 -0.809", "Si 0.462 3.818 -0.092", "C -2.233 0.697 -1.407", "O -0.767 -1.402 -0.257", "O -0.525 -1.642 2.304", "O 1.566 -2.218 -0.703", "O 2.221 -2.396 1.945", "H -0.469 0.087 1.524", "H 1.067 -0.431 -1.361", "H 1.848 3.392 0.239", "H -0.190 4.278 1.163", "H 0.537 4.973 -1.024", "H -2.615 1.642 -1.822", "H -2.967 0.320 -0.677", "H -2.173 -0.040 -2.223", "H -1.469 -1.762 -0.814", "H 0.415 -1.917 2.350", "H -0.728 -1.699 1.315", "H 1.600 -2.989 -1.288", "H 0.556 -2.006 -0.550", "H 2.407 -3.316 2.186", "H 2.060 -2.415 0.967"], "intermediate 1": ["O -0.380 -1.044 -0.560", "Si -0.301 0.664 -0.465", "O 0.570 1.447 0.784", "O -1.723 0.599 0.631", "Si -3.027 -0.360 0.715", "C -1.204 1.745 -1.716", "O 0.405 -2.155 1.897", "O 2.491 -0.224 1.906", "O 3.290 -0.960 -0.667", "O 1.228 0.550 -1.420", "H 0.027 -1.831 1.049", "H -0.021 1.653 1.524", "H -3.591 -0.689 -0.626", "H -2.765 -1.651 1.410", "H -4.096 0.338 1.485", "H -1.985 1.145 -2.216", "H -1.722 2.574 -1.208", "H -0.554 2.164 -2.500", "H 1.170 -1.554 2.031", "H 1.845 0.438 1.562", "H 2.907 -0.564 1.081", "H 3.062 -1.876 -0.884", "H 2.511 -0.414 -0.983", "H 0.290 -1.412 -1.153", "H 1.574 1.416 -1.679"], "saddle 2": ["O -0.149 -0.569 1.348", "Si -1.053 0.460 0.407", "O -2.654 0.594 0.776", "O -0.506 1.930 0.916", "Si 0.550 3.164 0.734", "C -1.920 -2.071 -0.338", "O -0.675 0.532 -1.210", "O 0.906 -2.487 -1.405", "O 2.135 0.138 -1.556", "O 2.580 -0.186 1.182", "H -0.450 -1.450 1.006", "H -3.151 -0.222 0.613", "H 1.796 2.891 1.494", "H 0.896 3.362 -0.695", "H -0.074 4.401 1.262", "H -2.738 -2.136 0.412", "H -1.547 -3.115 -0.407", "H -2.428 -1.886 -1.308", "H -0.960 -0.295 -1.639", "H 1.381 -1.636 -1.494", "H 0.051 -2.250 -0.972", "H 1.205 0.440 -1.528", "H 2.399 0.101 -0.608", "H 1.617 -0.333 1.336", "H 2.791 0.623 1.672"], "the products' complex": ["O 1.667 0.852 -0.405", "Si 1.041 0.789 1.122", "O 2.219 1.252 2.204", "O -0.076 2.008 1.145", "Si -1.292 2.730 0.319", "C -1.316 -0.622 -1.814", "O 0.460 -0.615 1.562", "O 0.935 -2.811 0.271", "O 2.603 -1.517 -1.427", "O -2.113 -0.815 2.120", "H 2.036 0.018 -0.788", "H 2.679 2.082 2.012", "H -0.901 2.985 -1.090", "H -1.596 4.023 0.980", "H -2.511 1.883 0.333", "H -2.193 -0.950 -2.391", "H -0.478 -1.310 -1.991", "H -1.560 -0.615 -0.743", "H 0.109 -3.056 -0.170", "H 0.723 -1.956 0.779", "H 1.996 -2.090 -0.886", "H -1.027 0.391 -2.129", "H 2.304 -1.625 -2.342", "H -2.570 -0.314 1.429", "H -1.138 -0.717 1.898"]}, "notes_on_the_results": {"doubts": ["The structures' own method gives a barrier 39 kJ/mol higher, so ωB97M-V's own saddle may lie elsewhere."]}, "run_times": ["search by a learned potential (OrbMol-v2) plus a model of solvation (25 atoms): 526 s on 32 vCPUs (Intel Xeon).", "convergence of saddles, with the descents to their ends, by B3LYP-D4 in C-PCM water, in PySCF, 2 runs (25 atoms): 632 to 725 s each on 8 vCPUs (AMD EPYC).", "relaxation of the lowest candidates by B3LYP-D4 in C-PCM water, in PySCF, 3 runs (25 atoms): 327 to 382 s each on 8 vCPUs (AMD EPYC).", "vibrations by B3LYP-D4 in C-PCM water, in PySCF, 5 runs (25 atoms): 555 to 733 s each on 16 vCPUs (AMD EPYC, Intel Xeon).", "search by a learned potential (OrbMol-v2) plus a model of solvation, 3 runs (11 to 14 atoms): 74 to 298 s each on 16 vCPUs (AMD EPYC, Intel Xeon).", "relaxation of the lowest candidates by B3LYP-D4 in C-PCM water, in PySCF, 5 runs (3 to 14 atoms): 17 to 195 s each on 4 vCPUs (AMD EPYC).", "vibrations by B3LYP-D4 in C-PCM water, in PySCF, 5 runs (3 to 14 atoms): 7 to 393 s each on 4 vCPUs (AMD EPYC).", "search by a learned potential (OrbMol-v2) plus a model of solvation, 2 runs (3 to 5 atoms): 10 to 12 s each on 4 vCPUs (AMD EPYC).", "def2-TZVPD single points in PySCF, in four functionals in SMD water, and in ωB97M-V also in C-PCM and a vacuum, 10 runs (3 to 25 atoms): 18 to 741 s each on 4 vCPUs (AMD EPYC)."]}